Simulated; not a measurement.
{"film": "amorphous GeSe", "guest": "Hf", "charge": "0", "method": "Plane-wave PAW DFT in our DFT code, at Γ, in fixed periodic cells with one added atom of the guest. Many starts were proposed by a learned potential, and r²SCAN found every structure here, with a cutoff of 330 eV, coarse grids and a held total spin. Energies are single points at those structures, with a free spin and the program's search for lower electronic states, in r²SCAN, r²SCAN+rVV10 and PBEsol at 570 eV, and in HSE06 and DD-PBE0 at 510 eV. (The cutoffs are smooth, and the program's warnings quote their upper ends, 10% higher.) Another method may prefer another site, spin or path than r²SCAN's. DD-PBE0 is PBE0 with 1/ε∞ of exact exchange, here 0.11. A full shell with a wide gap was tested for a magnetic state only in r²SCAN. There is no spin–orbit coupling, and no thermal or zero-point term. A cell's highest filled and lowest empty Kohn–Sham levels are given where they lie at the guest, shifted for its images, which can put them outside the gap.", "cells": "The film is modelled by 6 periodic cells, with no surface, which were chosen from 10 for a low energy and a wide gap. First a learned NEP potential quenched them from the melt at a median rate of about 0.5 K/ps under 0.3 GPa, and the learned PET-MAD-S 1.6 annealed those. r²SCAN, in an earlier build of our DFT code, then aged each by keeping whichever of over 100 local disturbances lowered it, and r²SCAN+rVV10 relaxed it to zero stress. This record uses 2 of them.", "check_against_measurements": "This film and charge haven't been checked. In the method's main check, which it missed, singly charged ions' barriers in SiO₂ and As₂Se₃ were about a quarter too low. Six looser comparisons were from 56% too low to 31% too high, and four disputed or doubtful measurements were missed by factors of 2 to 9.", "known_errors": "Cells' barriers scatter by a median 21% of their mean. A missed chain leaves a barrier too high, and a missed site too low. Searched twice as hard from another seed, 11 barriers under 2.8 eV moved by a mean of 7% (37% at worst). Higher ones are usually too high: 11 moved by a mean of 12% (39% at worst), mostly downwards. The RPA, at r²SCAN's structures, differed from 113 full shells' barriers by a mean of 4%, and VASP's r²SCAN from 14 barriers by 1%. In cells four times as large, 9 barriers at charge +1 moved by a mean of 1.4%, and 3 other saddles weren't found again. Real films have rarer and deeper traps, and other defects, than a few small cells do.", "film_alone": {"atoms_in_a_cell": {"Ge": 52, "Se": 52}, "density_g_per_cm3": 4.72, "r²SCAN_permittivity_at_Γ_as_a_median_of_three_cells": {"static": 15.19, "optical": 8.98}, "gap_at_Γ_eV": {"r²SCAN": 0.98, "r²SCAN+rVV10": 0.97, "PBEsol": 0.78, "HSE06": 1.33, "DD-PBE0": 1.3}}, "definitions": "A cell's barrier is the highest top on the lowest chain of hops found that takes the guest from its lowest site to a site at least 10 Å away, and counts from the lowest site. The search, in r²SCAN, pulled the guest from the low sites in many directions, ran elastic bands between some of them, converged the saddles that mattered, and relaxed to both sides of each. The other methods were run only at the first site and r²SCAN's one or two highest tops, so they can miss their own highest. It's that atom's own barrier, with no field and no other defect. The charge is the whole cell's, and the barrier has no correction for its images. The film's strain energy is that of its atoms as they stand, with the guest taken away, over the untouched film. Its lasting change compares the last site with the first, each emptied and relaxed. Two of the film's atoms count as bonded up to 0.33 Å over their covalent radii's sum, unless both are Si, Ge, B or P and they share two or more N, O or C neighbours. A bond is listed as broken or made only if their distance also changes by over 0.5 Å, and a metal's contacts with metals, Si or Ge aren't listed.", "this_charge's_mean_energy_over_the_stablest_at_mid-gap_eV": {"r²SCAN": 0.0, "HSE06": 0.0}, "mean_barrier_eV": {"r²SCAN": 1.95, "r²SCAN+rVV10": 1.91, "PBEsol": 2.07, "HSE06": 2.06, "DD-PBE0": 2.08}, "methods_spread_percent_of_r²SCAN's": 9, "methods_agree_on_the_cells'_order": true, "rates": {"about": "log₁₀ of the rate a second of such a move, from each method's mean barrier, with an assumed prefactor of 10¹³ a second, no field, and the film and the charge unchanged. An error of 0.2 eV is 1.5 powers of ten at 400 °C.", "100 °C": {"r²SCAN": -13.3, "r²SCAN+rVV10": -12.8, "PBEsol": -15.0, "HSE06": -14.8, "DD-PBE0": -15.1, "r²SCAN's_slowest_and_fastest_cells": [-15.9, -10.8]}, "400 °C": {"r²SCAN": -1.6, "r²SCAN+rVV10": -1.3, "PBEsol": -2.5, "HSE06": -2.4, "DD-PBE0": -2.6, "r²SCAN's_slowest_and_fastest_cells": [-3.0, -0.2]}}, "by_cell": {"cell 1": {"search": "7 paths that a learned potential proposed, 576 pulls (256 of them drawing together atoms of the film that had lost a bond) and 20 bands met 477 sites and 55 converged saddles, in 43,208 force calls, of which the last 8,346 gained little or nothing.", "barrier_eV": {"r²SCAN": 2.14, "r²SCAN+rVV10": 2.1, "PBEsol": 2.17, "HSE06": 2.18, "DD-PBE0": 2.28}, "r²SCAN": {"lowest_site": {"film's_bonds_changed": {"broken": {"Ge–Se": 18, "Ge–Ge": 1}, "made": {"Ge–Se": 15, "Ge–Ge": 2}}, "neighbours_Å": "Se 2.54, Se 2.58, Se 2.58, Se 2.60, Se 2.77", "guest's_Bader_charge_e": 2.01, "cell's_moment_μB": 0, "film's_strain_energy_eV": 4.34, "atoms_within_3.6_Å_of_the_guest_xyz": "Se -0.18 0.77 -2.41; Se 2.27 -1.23 0.12; Se -1.59 0.20 2.03; Se 1.37 2.11 0.67; Se -1.44 -2.24 -0.76; Ge -0.33 2.29 2.41; Ge 2.21 -0.45 -2.49"}, "highest_top": {"distance_from_the_lowest_site_Å": 2.8, "film's_bonds_changed_since_then": {"broken": {"Ge–Se": 13, "Ge–Ge": 1}, "made": {"Ge–Se": 12, "Ge–Ge": 1}}, "neighbours_Å": "Se 2.51, Se 2.60, Se 2.67, Ge 2.77, Se 2.82, Se 2.90, Se 3.22", "guest's_Bader_charge_e": 1.93, "cell's_moment_μB": 0, "film's_strain_energy_eV": 4.06, "atoms_within_3.6_Å_of_the_guest_xyz": "Se 0.22 2.46 0.45; Se 2.41 -0.31 0.93; Se -1.40 0.24 2.26; Ge 2.26 0.21 -1.59; Se -1.62 -2.30 -0.21; Se -1.33 0.93 -2.40; Se 1.32 -2.15 -2.00; Ge 2.71 2.21 0.67"}, "hops": [{"top_eV": 1.85, "top_is": "the highest point of a pull or a band, as no saddle converged", "neighbours_at_the_top_Å": "Se 2.49, Se 2.57, Se 2.62, Se 2.71, Se 2.75", "next_site_eV": 0.23, "neighbours_there_Å": "Se 2.51, Se 2.56, Se 2.62, Se 2.63, Se 2.77", "guest_moves_Å": 0.1, "film's_largest_move_Å": 1.4}, {"top_eV": 1.92, "top_is": "the highest point of a pull or a band, as no saddle converged", "neighbours_at_the_top_Å": "Se 2.49, Se 2.56, Se 2.62, Se 2.65, Se 2.73", "next_site_eV": 0.33, "neighbours_there_Å": "Se 2.51, Se 2.57, Se 2.62, Se 2.63, Se 2.77", "guest_moves_Å": 0.0, "film's_largest_move_Å": 0.8}, {"top_eV": 2.14, "neighbours_at_the_top_Å": "Se 2.51, Se 2.60, Se 2.67, Ge 2.77, Se 2.82, Se 2.90, Se 3.22", "next_site_eV": 0.52, "neighbours_there_Å": "Se 2.50, Se 2.74, Se 2.74, Se 2.76, Se 2.77, Se 2.83", "guest_moves_Å": 4.9, "film's_largest_move_Å": 3.4, "lesser_sites_passed": 20}, {"top_eV": 2.04, "neighbours_at_the_top_Å": "Se 2.54, Se 2.57, Se 2.63, Se 2.67, Ge 2.75, Se 3.27", "next_site_eV": 0.49, "neighbours_there_Å": "Se 2.63, Se 2.67, Se 2.70, Se 2.75, Ge 2.78, Se 2.82, Se 2.99", "guest_moves_Å": 5.4, "film's_largest_move_Å": 2.0, "lesser_sites_passed": 9}, {"top_eV": 1.75, "neighbours_at_the_top_Å": "Se 2.58, Se 2.62, Se 2.64, Se 2.67, Se 2.70, Se 2.90", "next_site_eV": 0.06, "neighbours_there_Å": "Se 2.58, Se 2.63, Se 2.65, Se 2.70, Se 2.78, Se 2.87, Ge 3.31", "guest_moves_Å": 1.7, "film's_largest_move_Å": 2.8, "lesser_sites_passed": 5}, {"top_eV": 1.82, "neighbours_at_the_top_Å": "Se 2.54, Se 2.55, Se 2.58, Se 2.76, Ge 3.00", "next_site_eV": 1.17, "neighbours_there_Å": "Se 2.55, Se 2.61, Se 2.63, Se 2.72, Se 2.75, Ge 3.06", "guest_moves_Å": 3.5, "film's_largest_move_Å": 1.5, "lesser_sites_passed": 1}], "film's_bonds_changed_at_the_end": {"broken": {"Ge–Se": 21, "Ge–Ge": 4}, "made": {"Ge–Se": 22, "Ge–Ge": 2}}, "lasting_change_in_the_film_eV": 0.63}}, "cell 2": {"search": "5 paths that a learned potential proposed, 299 pulls (132 of them drawing together atoms of the film that had lost a bond) and 14 bands met 268 sites and 50 converged saddles, in 20,917 force calls, of which the last 3,980 gained little or nothing.", "barrier_eV": {"r²SCAN": 1.76, "r²SCAN+rVV10": 1.72, "PBEsol": 1.96, "HSE06": 1.95, "DD-PBE0": 1.87}, "r²SCAN": {"lowest_site": {"film's_bonds_changed": {"broken": {"Ge–Se": 5}, "made": {"Ge–Se": 2, "Ge–Ge": 1}}, "neighbours_Å": "Se 2.56, Se 2.59, Se 2.71, Se 2.76, Se 2.80, Se 2.91", "guest's_Bader_charge_e": 1.99, "cell's_moment_μB": 0, "film's_strain_energy_eV": 3.97, "atoms_within_3.6_Å_of_the_guest_xyz": "Se -2.15 -0.34 -1.36; Se 1.30 1.26 -1.86; Se 1.24 2.13 1.11; Se 1.38 -1.43 1.92; Se 0.80 -2.38 -1.24; Se -1.65 0.29 2.38; Ge -2.21 2.00 -1.07; Ge -0.63 3.41 0.25"}, "highest_top": {"distance_from_the_lowest_site_Å": 8.8, "film's_bonds_changed_since_then": {"broken": {"Ge–Ge": 2, "Ge–Se": 14}, "made": {"Ge–Se": 14, "Ge–Ge": 1}}, "neighbours_Å": "Se 2.48, Se 2.57, Se 2.66, Se 2.88, Ge 2.90, Ge 3.34", "guest's_Bader_charge_e": 1.93, "cell's_moment_μB": 0, "film's_strain_energy_eV": 4.12, "atoms_within_3.6_Å_of_the_guest_xyz": "Se 0.49 1.06 -2.19; Se 0.05 -2.45 -0.77; Se -0.32 2.15 1.54; Se -1.11 -1.32 2.30; Ge 2.85 0.18 0.49; Ge -2.90 -0.61 -1.55"}, "hops": [{"top_eV": 1.54, "top_is": "the highest point of a pull or a band, as no saddle converged", "neighbours_at_the_top_Å": "Se 2.54, Se 2.62, Se 2.63, Se 2.72, Se 2.77, Ge 2.82, Ge 3.20", "next_site_eV": 0.4, "neighbours_there_Å": "Se 2.50, Se 2.57, Se 2.59, Ge 2.67, Se 2.75, Se 3.53", "guest_moves_Å": 2.4, "film's_largest_move_Å": 1.9, "lesser_sites_passed": 4}, {"top_eV": 1.6, "neighbours_at_the_top_Å": "Se 2.48, Ge 2.63, Se 2.70, Se 2.75, Ge 2.81, Se 2.94, Se 3.17", "next_site_eV": 0.19, "neighbours_there_Å": "Se 2.57, Se 2.59, Se 2.60, Se 2.64, Se 2.75, Se 3.06", "guest_moves_Å": 2.7, "film's_largest_move_Å": 2.3, "lesser_sites_passed": 9}, {"top_eV": 1.63, "neighbours_at_the_top_Å": "Se 2.54, Se 2.56, Se 2.58, Se 2.93, Se 2.94, Ge 3.09, Se 3.27, Ge 3.44", "next_site_eV": 0.01, "neighbours_there_Å": "Se 2.56, Se 2.58, Se 2.58, Se 2.67, Ge 2.80, Se 3.05", "guest_moves_Å": 3.5, "film's_largest_move_Å": 5.2, "lesser_sites_passed": 6}, {"top_eV": 1.76, "neighbours_at_the_top_Å": "Se 2.48, Se 2.57, Se 2.66, Se 2.88, Ge 2.90, Ge 3.34", "next_site_eV": 0.18, "neighbours_there_Å": "Se 2.55, Se 2.63, Se 2.70, Se 2.77, Ge 2.77, Se 2.87, Ge 2.94", "guest_moves_Å": 3.9, "film's_largest_move_Å": 1.9, "lesser_sites_passed": 4}, {"top_eV": 1.43, "top_is": "the highest point of a pull or a band, as no saddle converged", "neighbours_at_the_top_Å": "Se 2.51, Se 2.59, Se 2.64, Se 2.69, Se 2.70, Ge 3.07", "next_site_eV": 0.11, "neighbours_there_Å": "Se 2.53, Se 2.63, Se 2.70, Se 2.78, Se 2.81, Ge 2.81, Ge 2.87", "guest_moves_Å": 0.3, "film's_largest_move_Å": 1.5, "lesser_sites_passed": 1}, {"top_eV": 1.49, "neighbours_at_the_top_Å": "Se 2.50, Se 2.65, Ge 2.74, Se 2.75, Se 2.78, Se 2.84, Se 3.39", "next_site_eV": 1.44, "neighbours_there_Å": "Se 2.48, Se 2.64, Se 2.70, Ge 2.72, Se 2.74, Se 2.82", "guest_moves_Å": 1.3, "film's_largest_move_Å": 1.0, "lesser_sites_passed": 1}], "film's_bonds_changed_at_the_end": {"broken": {"Ge–Se": 12, "Ge–Ge": 2}, "made": {"Ge–Se": 14, "Ge–Ge": 1}}, "lasting_change_in_the_film_eV": 0.11}}}, "doubts": ["Some of these results are doubtful; see the notes after them."], "notes_on_the_results": {"doubts": ["In cell 1 the guest leaves the film damaged, so a lower way probably exists, which may be a collective one."]}, "run_times": ["further relaxations at one charge, in r²SCAN at the searches' cutoff, in our DFT code, 2 runs (105 atoms): 150 to 224 s each on one H100.", "a stretch of the search for hops, in r²SCAN at the searches' cutoff, in our DFT code, 6 runs (105 atoms): 450 to 3,903 s each on one H100.", "searches for saddles and their ends with a learned potential, and not DFT, 4 runs (105 atoms): 635 to 797 s each on one shared H100.", "saddles from proposed paths, in r²SCAN at the searches' cutoff, in our DFT code, 2 runs (105 atoms): 304 to 383 s each on one H100.", "single points in r²SCAN, with the search for lower states, in our DFT code, 8 runs (104 to 105 atoms): 536 to 3,763 s each on 8 vCPUs (AMD EPYC 9755).", "single points in r²SCAN, then r²SCAN+rVV10, then PBEsol, with the search for lower states, in our DFT code, 6 runs (105 atoms): 471 to 1,325 s each on 8 vCPUs (AMD EPYC 9755).", "single points in HSE06, then DD-PBE0, with the search for lower states, in our DFT code, 6 runs (105 atoms): 45 to 67 s each on one H100.", "relaxations of the film with the guest taken out, in r²SCAN at the searches' cutoff, in our DFT code, 2 runs (104 atoms): 1,237 to 1,504 s each on 4 vCPUs (AMD EPYC 9755).", "bands that could complete a lower chain, in r²SCAN at the searches' cutoff, in our DFT code, 2 runs (105 atoms): 45 to 50 s each on one H100."]}